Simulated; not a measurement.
{"formula": "SrMoO4", "space_group": "I4_1/a", "property": "point defect", "of": {"defect": "Sr on Mo's site"}, "method": {"name": "r²SCAN supercell at one k-point, searched from several starting structures in PBEsol, corrected for its size, and set against HSE06's band edges", "program": "VASP 6.6.1, with our DFT code for the band edges and the permittivity, and pydefect 0.10.1 for the correction", "known_error": "This sort of defect wasn't checked systematically, but donors' levels deeper than 0.1 eV were 0.4 eV from measured ones on average, and anion vacancies' 0.6 eV; formation energies were 0.5 eV off for Schottky and Frenkel pairs, nearly all in halides, and a like calculation of neutral oxygen vacancies was 0.8 eV off."}, "notes": ["Charges from +4 to −4 were calculated, in a supercell of 60 atoms whose images lie 10.4 Å apart. There, at one mean-value k-point, away from Γ, VASP relaxed 31 defect structures with PBEsol, and then, with r²SCAN, the best at each charge that the defect held. A relaxation stops, often at its first step in the second functional, once it is predicted to gain under 4 meV more in the first or 8 meV in the second, and that gain is counted. One that runs out of steps may have up to 50 meV left. The size correction (after Kumagai and Oba) uses a static permittivity of 7.9 to 9.9 by axis.", "The remaining notes are on the crystal's structure and ground state.", "In a wide-gap oxide of Ti, V, Nb, Ta, Mo or W, the gap in r²SCAN is typically 0 to 15% below the measured edge of absorption, by our tests."], "caution": "Some of these results are doubtful; see the notes after them.", "values": {"stable_charges": null, "transition_levels": null, "formation_energy_with_fermi_level_at_valence_band_top_eV": null, "formation_energy_with_fermi_level_in_mid_gap_eV": null}, "structure": {"origin_choice": 2, "cell": {"a": 5.411, "c": 11.984}, "sites": [["Sr", "4a", 0, 0.25, 0.125], ["Mo", "4b", 0, 0.25, 0.625], ["O", "16f", 0.1379, 0.0137, 0.7065]], "relaxed_in": "r²SCAN", "starting_structure": "a measured one from the Crystallography Open Database"}, "ground_state": {"method": "r²SCAN", "program": "our DFT code", "energy_above_hull_meV_per_atom": 0, "magnetic_order": "none"}, "notes_on_the_results": {"notes": ["The band edges are HSE06's, by our DFT code, 5.2 eV apart. Aligned by the mean electrostatic potential, HSE06's valence-band top lies 0.71 eV below r²SCAN's, and its conduction-band bottom 0.38 eV above r²SCAN's, whose gap is 4.15 eV with the supercell's settings. Unless it is said below, a deep level stays put while those edges move, so its depth changes by that edge's shift.", "The defect's levels aren't settled, since at a charge of 0 a run didn't finish or didn't settle.", "The study goes on without counting those runs of the defect, so none of the numbers below is settled. As the Fermi level rises through the gap, the defect's charge goes from +4 to +3, then −1, then −2, then −3, then −4. (+4/+3) lies 0.54 eV above the valence-band top and 4.70 eV below the conduction-band bottom. (+3/−1) lies 1.96 eV above the valence-band top and 3.29 eV below the conduction-band bottom. It takes more than one electron at once (negative U), and there the charge +2 lies 0.43 eV higher, +1 lies 0.04 eV higher and 0 lies 0.21 eV higher. (−1/−2) lies 2.79 eV above the valence-band top and 2.46 eV below the conduction-band bottom. (−2/−3) isn't settled: it comes out 2.98 eV above the valence-band top and 2.26 eV below the conduction-band bottom, but would move towards the trapped hole's level by as much as that one is too deep. The crossing (−2/−4) doesn't depend on that, and lies 3.19 eV above the valence-band top. (−3/−4) lies 3.40 eV above the valence-band top and 1.85 eV below the conduction-band bottom: its hole traps itself on a pair of O that were 2.50 Å apart. That comes from the closed shell's own orbital, counted from the band edge, which avoids the self-interaction that spreads such a carrier. This level moves with that edge, so HSE06's shift is no part of its depth.", "At a charge of −4, it has 8 O at 2.38 to 2.83 Å, where Mo had 4 O at 1.77 Å, and 4 O atoms have moved 0.7 Å away from the defect's site. At a charge of −2, it has 6 O at 2.31 to 2.67 Å, where Mo had 4 O at 1.77 Å, and lies 0.3 Å off the site, and one O atom has moved 1.8 Å off its site. At a charge of −1, with one unpaired electron and 88% of the atoms' spin on two O, it has 6 O at 2.31 to 2.68 Å, where Mo had 4 O at 1.77 Å, and lies 0.3 Å off the site, and one O atom has moved 1.7 Å off its site. At a charge of +3, with one unpaired electron and 94% of the atoms' spin on two O, it has 6 O at 2.42 to 2.59 Å, where Mo had 4 O at 1.77 Å, and lies 0.8 Å off the site, and 2 O atoms have moved 1.5 Å off their sites. At a charge of +4, with two unpaired electrons and 80% of the atoms' spin on two O, it has 8 O at 2.49 to 2.87 Å, where Mo had 4 O at 1.77 Å, and lies 1.1 Å off the site, and 2 O atoms have moved 1.4 to 1.5 Å off their sites. At a charge of −3 the defect has the trapped hole. It is shared by two O, which close from 2.50 to 2.20 Å and hold 62% and 26% of its orbital.", "Formation energy, not settled: 5.22 eV with the Fermi level in mid-gap (−0.52 eV at the valence-band top and −3.96 eV at the conduction-band bottom), under the conditions of growth that favour the defect most, with chemical potentials, counted from the elements at 0 K, of −4.95 eV for Sr and −7.28 eV for Mo, in equilibrium with O₂ gas at 1000 K and 1 bar and solid Sr₃MoO₆ (structure by analogy). Under the conditions that favour it least, it costs 6.30 eV more. Where the energy is below zero, the defect would form until it had moved the Fermi level.", "At a charge of −2 the defect can capture a hole from the valence-band top, which frees 2.79 eV. Its luminescence isn't settled, since its levels aren't, so these numbers are only for information. The atoms then move, by 4.0 amu^½ Å in mass-weighted distance, and give 0.83 eV to phonons, so the emission peaks at 1.96 eV. Of that relaxation, 0.34 eV is the correction for the cell's size, mostly for the ions' polarisation beyond it. The motion and its forces are only those within the cell. By the forces that set off that motion, the phonons' mean energy is 39 meV, and so the Huang–Rhys factor is 21. That makes the band 0.42 eV wide at half its height in the cold, and 0.53 eV at 300 K. The two states' parabolas cross 1.2 eV up, which is the classical barrier to capture without light. Any error in HSE06's gap passes into these energies.", "At a charge of 0 at least one starting structure didn't settle, or rearranged the whole cell, and is left out.", "Each charge's spin was chosen in PBEsol, at a k-point that splits degenerate levels, so a higher one may be the true one. This Sr has no valence electron left to give once the defect's charge is −4, so at −2 the further holes are on the host's atoms, some of which may have formed a new bond. Only the nearest neighbours are listed, so longer bonds may be left out.", "The remaining notes are on the crystal's structure and ground state.", "Learned potentials relaxed some other structures of this formula and put them higher, and DFT didn't calculate them, so one may still be lower."]}, "run_times": {"this_property": ["Our DFT code, r²SCAN single point (12 atoms, 75 k-points): 3 s on 4 vCPUs (AMD EPYC).", "Our DFT code, HSE06 single point with band energies (12 atoms, 32 k-points, bands at 1 k-point): 15 s on 16 vCPUs (AMD EPYC).", "Our DFT code, r²SCAN single point with band energies (12 atoms, 128 k-points, bands at 4 k-points): 11 s on 4 vCPUs (AMD EPYC).", "Our DFT code, r²SCAN DFPT Γ-point phonons, permittivity and Born charges with their ground state (12 atoms, 75 k-points, 75-point k-mesh for the density and further k-points of its own for the field's response): 11 s on 16 vCPUs (AMD EPYC).", "pydefect, finite-size charge corrections, 43 runs: 2 to 4 s each on 4 vCPUs, summing to 89 s.", "Its runs, timed or not, include those on the perfect crystal, and any on an element, but not those behind its hull of competing phases."]}}